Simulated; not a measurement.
{"formula": "V2GaN", "space_group": "R3m", "property": "electric field gradients and quadrupole couplings", "method": {"name": "r²SCAN", "program": "dft", "known_error": "In our tests on 74 crystals, none a known magnet or with a U, 83 quadrupole couplings lay typically 10% from the measured ones, but small ones can be far off, and in four salts with nearly degenerate d orbitals Fe's Mössbauer splittings were mostly 1.6 to 3 times too large."}, "notes": ["The gradients are for atoms at rest. Vzz is the tensor's principal value of largest size. A coupling is the size of eQVzz/h, for the isotope's tabulated quadrupole moment Q (Stone, IAEA, INDC(NDS)-0833, 2021). A site's number counts its element's sites in the structure's order.", "The gradients are those of the magnetic state, whose order, uneven filling of the orbitals or slight distortion can give a site a gradient or an asymmetry that the structure's symmetry forbids. Where it makes a site's atoms differ, the largest is given. An NQR line leaves out the hyperfine field of that order, which would split it."], "caution": "Some of these results are doubtful; see the notes after them.", "structure": {"cell": {"a": 2.857, "c": 19.529}, "sites": [["V", "3a", 0, 0, 0], ["V", "3a", 0, 0, 0.2174], ["Ga", "3a", 0, 0, 0.4414], ["N", "3a", 0, 0, 0.6089]], "relaxed_in": "r²SCAN", "starting_structure": "a calculated one from the Alexandria database"}, "values": {"sites": {"V1": {"Vzz_1e21_V_per_m2": -0.34, "asymmetry": 0.67, "isotope": "51V", "quadrupole_coupling_size_MHz": 0.429, "highest_NQR_line_MHz": 0.087}, "V2": {"Vzz_1e21_V_per_m2": 0.61, "asymmetry": 0.02, "isotope": "51V", "quadrupole_coupling_size_MHz": 0.769, "highest_NQR_line_MHz": 0.165}, "Ga": {"Vzz_1e21_V_per_m2": -13.0, "asymmetry": 0.03, "Vzz_axis": "along c", "isotope": "69Ga", "quadrupole_coupling_size_MHz": 53.6, "highest_NQR_line_MHz": 26.8}, "N": {"Vzz_1e21_V_per_m2": 0.2, "asymmetry": 0.07, "isotope": "14N", "quadrupole_coupling_size_MHz": 0.101, "highest_NQR_line_MHz": 0.077}}}, "ground_state": {"method": "r²SCAN", "program": "dft", "energy_above_hull_meV_per_atom": 21, "magnetic_order": "antiferromagnetic", "kind_of_order_is_decided_in_this_method": false}, "notes_on_the_results": {"notes": ["By Löwdin's projections, Ga's p orbital along the axis of Vzz holds 1.03 electrons, and the two across it 0.68 each on average. These counts move charge from anions to cations, so they compare only between sites with like neighbours, and to about 0.03 electron. In our tests such counts followed large changes of a gradient, but not always those of about 10%.", "At V1, V2 and N, a coarser mesh of k-points may change the gradient by up to a quarter, or by 0.04 × 10²¹ V/m² where it is small.", "The remaining notes are on the crystal's structure and ground state.", "Another structure of this formula, one from the Materials Project in space group P6_3/mmc, lies 14 meV per atom below the crystal.", "The magnetic order is undecided, since the lowest states are too close to rank with confidence. DFT often gives a metal weak moments that the real one lacks, so this one's may not be real."]}, "run_times": {"this_property": ["r²SCAN single point with electric field gradients, 2 runs (8 atoms, spin-polarised): 84 s (2,112 k-points) and 3.6 min (4,900 k-points) on 16 vCPUs (AMD EPYC).", "r²SCAN single point (8 atoms, 3,136 k-points, spin-polarised): 3.3 min on 16 vCPUs (AMD EPYC).", "Together these used 2.2 vCPU-hours."]}}